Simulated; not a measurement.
{"material": "amorphous SiO₂/largely crystalline HfO₂ with an oxide layer of 50% B and 50% Ce", "family": "dipole layers between amorphous silica and largely crystalline hafnia", "design": {"dopant": "B", "codopant": "Ce", "share": 50}, "added_cations_1e14_per_cm2": {"B": 3.63, "Ce": 3.63}, "method": "Learned potentials made this structure. NEP89 quenched the two films, and PET-MAD relaxed them, and then, with every mass set to 25 u, melted the middle of the stack at 5000 K, held it at 3200 K for 4.5 ps, cooled it to 1400 K in 9 ps and then to 100 K, and relaxed it. r²SCAN in our DFT code at 500 eV (PAW, Γ point, dipole correction) then relaxed it for up to 12 steps, towards 0.12 eV/Å. Atoms tagged 0 stayed where the potentials put them, and those tagged 2 moved as one body. The undoped stacks' and crystalline oxides' values were calculated beforehand in our DFT code, with the same PAW files. A threshold shift is the vacuum step of a blank, which is the same stack with a layer of HfO₂, less this stack's.", "check_against_measurements": {"summary": "This method missed its check against measured shifts twice. At first, against the stack with no layer, only three of La, Al, Y, Mg and Sc had the right sign, where four were asked. The blank was brought in after that, and Ti, Ta, Sr and three lanthanides were tried, the last with Y standing in for them in the melt. Differences between layers were then 0.32 V off (root mean square), where 0.25 was allowed and predicting no change gives 0.44. Against the blank, ten of the 11 shifts were too negative, and two of the three measured as positive weren't reproduced. The most negative shift was about twice the largest reported for it, and for the four new elements with negative measured shifts, differences were no better than predicting none. So the check supports a large change's direction, and not its size. Most measured doses are unknown, and two values are inferred from abstracts. The other elements, and the gap, thickness and energy, are unchecked.", "properties": {"threshold shift": {"bar": "missed, with differences between layers 0.32 V off, where 0.25 was allowed and predicting no change gives 0.44, and two of three measured positive shifts not reproduced", "least_change_taken_as_resolved": "0.75 V"}}}, "limits": "There is no silicon channel, gate metal or fixed charge, and the layer was put at the interface by hand. The potentials have no explicit long-range electrostatics. PET-MAD's energies favour large dipoles more than r²SCAN's do, so it probably exaggerates differences between layers. The slab's free faces can set its gap. The melt's height is fixed by an assumed volume for each oxide, which the added thickness mostly repeats.", "zero_of_the_shifts": "The blank only adds HfO₂ to HfO₂, which should shift nothing, yet its vacuum step lies 0.26 ± 0.05 V from that of the stack with no layer, for an unknown cause. So the zero of these shifts is unsure by about that much, and those from the blank were mostly more negative than the measured ones.", "cells": 124, "threshold_shift_V": {"mean": -0.518, "standard_error": 0.064}, "added_thickness_angstrom": {"mean": 2.612, "standard_error": 0.025}, "slab_gap_r2SCAN_plus_HSE06_opening_eV": {"mean": 2.585, "standard_error": 0.041}, "energy_per_cation_from_crystalline_oxide_eV": {"mean": 0.366, "standard_error": 0.03}, "single_cells_shifts_V": [0.09, -2.05, 0.01, -1.84, -1.37, -0.81, -0.85, -0.7, -1.44, 0.74, 0.09, -0.7, -2.3, 0.29, 0.57, -0.21, -0.58, 0.07, -0.31, -0.62, -0.15, -0.26, -0.3, -1.37, 0.18, -1.16, -1.04, -0.1, -1.01, -0.09, -0.9, -1.4, 1.04, 0.27, -1.08, -0.85, 0.01, 0.01, -1.46, -1.02, 0.41, -0.57, -0.92, -0.83, -0.33, -0.83, 1.2, 0.19, -0.78, -0.31, 0.09, -1.02, 0.31, 0.26, -0.4, -1.01, -1.49, -0.28, -0.07, -1.05, 0.22, -1.98, 0.41, -0.5, 0.52, -0.48, -0.59, -1.95, -1.84, 0.04, -0.72, -0.8, -0.41, -1.23, -0.97, 0.1, -0.38, -1.11, -1.71, -0.86, -0.79, -1.1, 0.07, 0.32, 0.34, -0.94, -0.5, -0.16, -1.21, -0.15, 0.05, -1.07, -1.75, -0.96, -0.18, -1.53, -1.01, -1.56, 0.36, 0.82, 0.4, -0.59, -0.3, -0.8, 1.04, -0.52, -0.88, 0.03, -1.07, 0.21, -0.58, 0.23, -1.64, -0.27, 0.58, -0.17, -0.53, -0.94, -0.33, -0.75, -1.24, 0.15, -0.66, -0.34], "report": "Means over 124 cells, each ± its standard error. Learned potentials melted, quenched and relaxed them, and r²SCAN relaxed their middles further.\nLeft out: 3 because the gap was under 0.2 eV; 1 because an atom of the melt reached an outer face.\nThreshold shift from the blank: −0.52 ± 0.06 V. Single cells scatter by 0.71 V, with quartiles of −1.01, −0.52 and +0.04 V.\nThat is a dipole of −0.19 ± 0.02 D for each added cation, counted positive where the hafnia's side is positive.\nFrom the stack with no layer, the shift would be −0.26 ± 0.07 V. The check against measurements didn't settle which zero is better.\nFormal ionic charges on the same atoms, with no electronic screening, would give −1.81 ± 0.33 V from the blank.\nIn 4 of the cells, HSE06 at fixed atoms moves the shift by −0.08 ± 0.04 V. That isn't included.\nNo measured shift was compared for B.\nNo measured shift was compared for Ce.\nB: effective coordination number 3.0, with B–O bonds of 1.37 Å. Of its oxygens, 27% also bind Si and 53% Hf. Its depths have a standard deviation of 2.0 Å.\nCe: effective coordination number 4.7, with Ce–O bonds of 2.21 Å. Of its oxygens, 35% also bind Si and 57% Hf. Its depths have a standard deviation of 1.9 Å.\nAgainst the stack with no layer, Si–O–Si bridges change by −1.6 ± 0.2 a cell, and oxygens on just one Si by +3.4 ± 0.4. Against the blank, whose HfO₂ itself opens about two bridges, they change by +0.4 ± 0.2 and −0.6 ± 0.4.\nThickness added to the stack with no layer: +2.61 ± 0.02 Å. The melt was held 2.53 Å taller, by an assumed 34.8 Å³ for each added cation with its oxygen, so this thickness mostly repeats an input.\nGap of the whole slab: 2.58 ± 0.04 eV, against 5.10 in the blank. It is r²SCAN's mean of 1.18 eV, plus the 1.40 eV that HSE06 adds in 4 of the cells.\nIn r²SCAN the highest filled state lies 94% on O, with 47% in the two unmelted outer layers. In r²SCAN the lowest empty state lies 96% on Ce, with 0% in the two unmelted outer layers. A state's shares are as our DFT code divides it among the atoms, and another division would give other shares.\nEnergy to take in a cation from B₂O₃ (space group 152, relaxed in r²SCAN in VASP) and CeO₂ (space group 225, relaxed in r²SCAN in VASP): +0.37 ± 0.03 eV. It includes what the fast quench leaves in the glass.\nr²SCAN's root mean square force on the melted atoms was 0.27 eV/Å before it relaxed them. The largest force left in a cell has a median of 0.11 eV/Å, and is at most 2.33.", "run_times": ["melt and quench of 2 cells with the learned potential PET-MAD, 64 runs (166 atoms): 3,548 to 6,232 s each on 4 vCPUs (AMD EPYC, Intel Xeon).", "r²SCAN relaxation in our DFT code, 127 runs (166 atoms): 503 to 9,206 s each on 16 vCPUs (AMD EPYC, Intel Xeon).", "HSE06 single point in our DFT code, 4 runs (166 atoms): 653 to 1,732 s each on 16 vCPUs (AMD EPYC, Intel Xeon)."]}